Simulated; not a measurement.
{"formula": "NiGeSbO6", "space_group": "P-31c", "property": "effective masses", "method": {"name": "r²SCAN+U without spin–orbit coupling or phonons, as the bare bands' conductivity masses, averaged over each edge's carriers at 300 K", "program": "The DFT code and BoltzTraP2 26.3.1"}, "notes": ["A carrier's mass is the harmonic mean over directions.", "The distance to the next band is the least at one k-point, among the states within 0.1 eV of the edge.", "The masses are averaged over magnetic domains.", "The moments are held in their order, which a real crystal may have lost at 300 K. Another order, even of nearly the same energy, can halve or double a heavy mass.", "These masses can depend strongly on the U, and with the same U two codes differed by a quarter in one of our tests. Real carriers in such a crystal may hop as small polarons, which are left out.", "The remaining notes are on the crystal's structure and ground state.", "In our tests on oxides, the gap in r²SCAN with a U missed measured ones by 0.5 eV on average, and was about as often too wide as too narrow.", "r²SCAN+U can choose the wrong magnetic order, or give one to a crystal that really has none."], "caution": "Some of these results are doubtful; see the notes after them.", "structure": {"cell": {"a": 5.058, "c": 8.579}, "sites": [["Ni", "2b", 0, 0, 0], ["Ge", "2c", "1/3", "2/3", 0.25], ["Sb", "2d", "2/3", "1/3", 0.25], ["O", "12i", 0.0138, 0.3562, 0.1301]], "relaxed_in": "r²SCAN+U (U = 2.4 eV on Ni)", "starting_structure": "a calculated one from the Alexandria database"}, "values": {"electron_mass_mₑ": 6.0, "electron_masses_by_direction_mₑ": {"in the ab plane": 5.8, "along c": 6.5}, "electron_density_of_states_mass_mₑ": 6.5, "effective_density_of_conduction_states_at_300_K_per_cm3": 4.1e+20, "distance_to_the_next_conduction_band_of_its_spin_eV": 0.0, "hole_mass_mₑ": 1.8, "hole_masses_by_direction_mₑ": {"in the ab plane": 4.0, "along c": 0.89}, "hole_density_of_states_mass_mₑ": 3.6, "effective_density_of_valence_states_at_300_K_per_cm3": 1.7e+20, "distance_to_the_next_valence_band_of_its_spin_eV": 0.0}, "ground_state": {"method": "r²SCAN+U", "program": "dft", "energy_above_hull_meV_per_atom": 171, "magnetic_order": "antiferromagnetic"}, "notes_on_the_results": {"notes": ["The gap of these bands, 0.27 eV, is well under HSE06's, 0.95, but HSE06 can overstate the gaps of such compounds, so either may be the nearer.", "The real crystal may be a metal, without these band edges.", "The magnetic cell is twice as large as the crystal's primitive cell. That folds the bands, so the next band can be the same one, brought from another wavevector.", "The remaining notes are on the crystal's structure and ground state.", "In its magnetic order, a distortion strains the crystal by up to 2.8% and shifts atoms by up to 0.08 Å, which is averaged out in the structure that is given.", "The ground state's band edges weren't searched for again with spin–orbit coupling, so its gap with that may be too wide."], "on_the_method": {"known_error": "We have no test on magnets or on bands as narrow as its electrons', whose masses depend strongly on the functional and the U, and whose real carriers often hop as small polarons."}}, "run_times": {"this_property": ["r²SCAN+U single point with band energies, 6 runs (36 atoms, 384 k-points, spin-polarised): from 1.9 min (bands at 1 k-point) to 4.7 min (bands at 320 k-points) on 16 vCPUs, summing to 19 min.", "BoltzTraP2, band interpolation and Boltzmann transport (36 atoms, 16 bands, 547 irreducible k-points): 6 s on 4 vCPUs (AMD EPYC).", "Together these used 5.1 vCPU-hours."]}}